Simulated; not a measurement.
{"formula": "AgCd2AlSe4", "space_group": "I-42m", "property": "Seebeck coefficient against doping and temperature", "of": {"carriers": "electrons"}, "method": {"name": "Boltzmann equation at a constant relaxation time, on r²SCAN's bands with spin–orbit coupling and without rVV10", "program": "The DFT code and BoltzTraP2 26.3.1"}, "notes": ["BoltzTraP2 interpolated the bands from 211 k-points that symmetry leaves distinct, and misses further points near the edges by about 2 meV.", "Each mass is that of one parabolic band with as many electrons and the same conductivity or Seebeck coefficient.", "The values without an axis are for grains of all orientations side by side.", "While one sign of carrier conducts, the coefficient depends on how the relaxation time changes with energy, and not on its length. The second set of values has scattering in proportion to the density of states, which in doped crystals missed measurements by more, nearly always falling short, and sometimes had the wrong sign.", "The highest power factor is sought among the dopings of 10¹⁷ to 10²¹ per cm³ that give the coefficient the carriers' own sign, and leave the Fermi level within 0.5 eV of the gap.", "Doping only moves the Fermi level in the static crystal's bands, which is crude at 10²¹ per cm³. Phonon drag and polarons are left out, and whether the crystal can be so doped or so heated isn't calculated.", "The remaining notes are on the crystal's structure and ground state.", "r²SCAN+rVV10 puts Cu's and Ag's filled d levels too high, so such a compound's gap is typically 0.6 to 1.1 eV too narrow, and can close."], "caution": "Some of these results are doubtful; see the notes after them.", "structure": {"cell": {"a": 6.048, "c": 11.497}, "sites": [["Ag", "2a", 0, 0, 0], ["Cd", "4d", 0, 0.5, 0.25], ["Al", "2b", 0, 0, 0.5], ["Se", "8i", 0.2317, 0.2317, 0.3836]], "relaxed_in": "r²SCAN+rVV10", "starting_structure": "a calculated one, made by putting other elements into a structure from the Materials Project or the Crystallography Open Database and relaxing it with the learned potential PET-OMat"}, "values": {"net_doping_per_cm3": [1e+18, 1e+19, 1e+20, 1e+21], "seebeck_coefficient_microvolt_per_K": {"300 K": [-241, -86, -24, null], "600 K": [-331, -152, -47, null], "900 K": [-388, -201, -71, null]}, "seebeck_coefficient_with_scattering_by_density_of_states_microvolt_per_K": {"300 K": [-191, -52, -6, null], "600 K": [-275, -102, -14, null], "900 K": [-327, -143, -24, null]}, "seebeck_coefficient_by_axis_microvolt_per_K": {"a": {"300 K": [-241, -87, -24, null], "600 K": [-332, -153, -48, null], "900 K": [-388, -201, -71, null]}, "c": {"300 K": [-240, -86, -24, null], "600 K": [-331, -152, -47, null], "900 K": [-387, -200, -70, null]}}, "conductivity_over_relaxation_time_1e18_per_ohm_m_s": {"300 K": [0.2, 1.8, 13, null], "600 K": [0.18, 1.7, 12, null], "900 K": [0.17, 1.6, 12, null]}, "conductivity_over_relaxation_time_by_axis_1e18_per_ohm_m_s": {"a": {"300 K": [0.19, 1.8, 13, null], "600 K": [0.18, 1.7, 13, null], "900 K": [0.17, 1.6, 12, null]}, "c": {"300 K": [0.2, 1.8, 13, null], "600 K": [0.18, 1.7, 12, null], "900 K": [0.17, 1.6, 12, null]}}, "undoped_seebeck_coefficient_microvolt_per_K": {"900 K": -592}, "undoped_seebeck_coefficient_with_scattering_by_density_of_states_microvolt_per_K": {"900 K": -669}, "undoped_seebeck_coefficient_by_axis_microvolt_per_K": {"a": {"900 K": -585}, "c": {"900 K": -606}}, "undoped_conductivity_over_relaxation_time_1e18_per_ohm_m_s": {"900 K": 0.0033}, "undoped_conductivity_over_relaxation_time_by_axis_1e18_per_ohm_m_s": {"a": {"900 K": 0.0033}, "c": {"900 K": 0.0033}}, "undoped_carriers_of_each_sign_per_cm3": {"900 K": 1.8e+16}, "fermi_level_above_the_conduction_band_bottom_eV": {"300 K": [0.0, 0.11, 0.45, null], "600 K": [-0.06, 0.09, 0.44, null], "900 K": [-0.15, 0.05, 0.43, null]}, "conductivity_mass_in_electron_masses": {"300 K": [0.14, 0.16, 0.22, null], "600 K": [0.16, 0.17, 0.23, null], "900 K": [0.17, 0.18, 0.23, null]}, "seebeck_mass_in_electron_masses": {"300 K": [0.14, 0.14, 0.17, null], "600 K": [0.14, 0.14, 0.17, null], "900 K": [0.15, 0.15, 0.17, null]}, "highest_power_factor_over_relaxation_time_1e10_W_per_m_K2_s": {"300 K": 1.5, "600 K": 4.0, "900 K": 7.2}, "doping_at_that_power_factor_per_cm3": {"300 K": 4e+18, "600 K": 1e+19, "900 K": 3e+19}, "seebeck_coefficient_at_that_power_factor_microvolt_per_K": {"300 K": -134, "600 K": -133, "900 K": -136}, "gap_of_these_bands_eV": 1.28}, "ground_state": {"method": "r²SCAN+rVV10", "program": "dft", "energy_above_hull_meV_per_atom": 0, "magnetic_order": "none"}, "notes_on_the_results": {"notes": ["The bands have a gap of 1.28 eV, against a gap of 1.34 eV without spin–orbit coupling.", "Within 0.3 eV of their bottom, the conduction bands have minima at Γ (one valley).", "The undoped values hang on the gap, and the coefficient above all on the assumption that electrons and holes have the same relaxation time. At 900 K they hold only for a perfect crystal, since a real one's defects can outnumber so few carriers. At 900 K the coefficient can be tens of μV/K off, since the sums count no state over 18 kT from the Fermi level. At 300 and 600 K the gap is too wide for the sums to give them.", "A null Seebeck coefficient at one doping is where the Fermi level would lie over 0.5 eV beyond the gap, which wasn't calculated."], "on_the_method": {"known_error": "In our only tests with gaps over 1 eV in r²SCAN, on three oxides and TiCoSb, whose gaps reach 2.2 eV, it fell short of all 14 measured coefficients, typically by a third."}}, "run_times": {"this_property": ["r²SCAN single point, 2 runs (8 atoms): 8 s (75 k-points) and 16 s (200 k-points) on 4 vCPUs (AMD EPYC).", "r²SCAN single point with band energies, 2 runs (8 atoms, 75 k-points): 9 s (bands at 3 k-points) and 17 s (bands at 49 k-points) on 4 vCPUs (AMD EPYC).", "r²SCAN+SOC single point with band energies, 4 runs (8 atoms, 75 k-points): from 14 s (bands at 16 k-points) to 53 s (bands at 116 k-points) on 16 vCPUs (AMD EPYC), summing to 2.0 min.", "BoltzTraP2, band interpolation and Boltzmann transport (8 atoms, 10 bands, 211 irreducible k-points): 9 s on 4 vCPUs (AMD EPYC).", "BoltzTraP2, band interpolation and search for valleys (8 atoms, 10 bands, 211 irreducible k-points): 9 s on 4 vCPUs (AMD EPYC).", "Together these used 37 vCPU-minutes."]}}